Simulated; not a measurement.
{"formula": "Hg2TeO3", "space_group": "Pma2", "property": "second-order optical susceptibility", "method": {"name": "r²SCAN perturbation theory to third order, for the electrons at low frequency with the ions held, on the structure from r²SCAN+rVV10", "program": "The DFT code, with our own scripts for the figures over directions", "known_error": "In our tests on 17 crystals with gaps over 1.5 eV in r²SCAN, a main entry was typically 15% from the one measured with infrared light and at worst 3 times it, in NaNO₂, and small entries were far rougher."}, "notes": ["The response has local fields but no excitons, and keeps r²SCAN's own gap, which is about 2.4 eV on its k-mesh, though a mesh can miss the band edges.", "d is half of χ⁽²⁾, in Voigt's notation with x, y and z along a, b and c. Symmetry, and Kleinman's at low frequency, gives the entries that aren't listed, and all change sign in the inverted crystal.", "A powder's d is Kurtz and Perry's root mean square over orientations, which ignores phase matching. The largest d is a size, without its sign.", "The tests that give the known error had no compound of Hg.", "The values leave out spin–orbit coupling.", "The remaining notes are on the crystal's structure and ground state.", "The gap in r²SCAN+rVV10 is typically 20 to 30% too narrow, by our tests."], "caution": "Some of these results are doubtful; see the notes after them.", "values": {"powder_d_pm_per_V": 6.44, "largest_d_with_pump_and_harmonic_polarised_alike_pm_per_V": 12.9, "light_polarised_for_that_d": "along c", "d_pm_per_V": {"d33": 12.9, "d32": 2.57, "d31": 1.79}, "refractive_indices_for_light_polarised": {"along a": 2.234, "along b": 2.226, "along c": 2.237}, "miller_ratio_pm_per_V": 0.102}, "structure": {"cell": {"a": 11.258, "b": 5.841, "c": 3.546}, "sites": [["Hg", "4d", 0.0605, 0.1849, 0], ["Te", "2c", 0.25, 0.5612, 0.4166], ["O", "2c", 0.25, 0.2491, 0.5208], ["O", "4d", 0.1244, 0.5339, 0.053]], "relaxed_in": "r²SCAN+rVV10", "starting_structure": "a calculated one from the Materials Project"}, "ground_state": {"method": "r²SCAN+rVV10", "program": "dft", "energy_above_hull_meV_per_atom": 46, "magnetic_order": "none"}, "notes_on_the_results": {"notes": ["Miller's ratio is the powder's d over the cube of the mean linear susceptibility. The run bounds its own numerical error at 0.01 pm/V in an entry of d.", "A vibration at Γ is imaginary, at 25i cm⁻¹, so in r²SCAN+rVV10 the crystal would distort, unless zero-point motion or heat holds it. The values are for the structure as it stands.", "The remaining notes are on the crystal's structure and ground state.", "The crystal lies 46 meV per atom above another structure of this formula, one built by analogy with a form of Hg₂SeO₃, in space group Ibam."]}, "run_times": {"this_property": ["r²SCAN DFPT Raman tensors and χ⁽²⁾ with their ground state (12 atoms, 56 k-points, 308-point k-mesh for the density and further k-points of its own for the field's response): 2.3 min on 16 vCPUs (AMD EPYC)."]}}